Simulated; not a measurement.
{"formula": "Li2Mn3O7", "space_group": "P-1", "property": "a calculation that gave no result", "of": {"calculation": "magnetocrystalline anisotropy", "settings": {"functional": "r2SCAN", "self-consistent": false}}, "method": {"name": "magnetocrystalline anisotropy, for the crystal as relaxed in r²SCAN+U (U = 1.7 eV on Mn)", "program": "dft"}, "notes": ["The remaining notes are on the crystal's structure and ground state.", "In our tests on oxides, the gap in r²SCAN with a U missed measured ones by 0.5 eV on average, and was about as often too wide as too narrow.", "r²SCAN+U can choose the wrong magnetic order, or give one to a crystal that really has none."], "caution": "The crystal's structure or ground state is in some doubt; see the notes after the results.", "structure": {"cell": {"a": 5.913, "b": 6.406, "c": 7.513, "alpha": 104.05, "beta": 111.72, "gamma": 104.92}, "sites": [["Li", "2i", 0.2216, 0.2224, 0.0687], ["Li", "2i", 0.2194, 0.3475, 0.5323], ["Mn", "2i", 0.1423, 0.6421, 0.2218], ["Mn", "2i", 0.2828, 0.7765, 0.9219], ["Mn", "2i", 0.4197, 0.9208, 0.641], ["O", "2i", 0.0764, 0.3604, 0.2566], ["O", "2i", 0.0831, 0.7884, 0.4308], ["O", "2i", 0.2107, 0.9122, 0.1433], ["O", "2i", 0.2147, 0.5072, 0.9907], ["O", "2i", 0.3483, 0.0528, 0.8619], ["O", "2i", 0.3967, 0.6747, 0.7301], ["O", "2i", 0.4963, 0.2034, 0.5746]], "relaxed_in": "r²SCAN+U (U = 1.7 eV on Mn)", "starting_structure": "a calculated one from the Materials Project"}, "ground_state": {"method": "r²SCAN+U", "program": "dft", "energy_above_hull_meV_per_atom": 18, "magnetic_order": "ferromagnetic", "kind_of_order_is_decided_in_this_method": false}, "notes_on_the_results": {"notes": ["The anisotropy is not settled, since the spins' response to spin–orbit coupling comes out unstable. An unstable response may be the method's fault, or the calculated collinear order may be no minimum.", "The remaining notes are on the crystal's structure and ground state.", "The magnetic order is undecided, since the lowest states are too close to rank with confidence.", "The gap depends on the order: in r²SCAN+U and on the same k-points, another state, with opposed spins and no net moment, has a gap that is 0.21 eV wider."]}, "run_times": {"this_calculation": ["r²SCAN single point with force-theorem magnetic anisotropy, stopped by an error, 3 runs (24 atoms, 45 k-points, spin-polarised): 38 to 60 s each on 16 vCPUs, summing to 2.5 min."]}}